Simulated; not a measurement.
{"formula": "BiCd4O(BO3)3", "space_group": "Cm", "property": "Bader charges", "method": {"name": "r²SCAN, with Bader's analysis of the density", "program": "our DFT code", "known_error": "In our tests on over 100 crystals, our DFT code's and VASP's mean charges of an element differed by 0.01 e in the median, and by about 0.3 e at most, in perchlorates, where our DFT code's match a calculation with all the electrons."}, "notes": ["Sites are numbered by element in the order of the structure's list, and are given only where an element's atoms differ by 0.05 e or more.", "A Bader charge is not an oxidation state: in a salt it's usually smaller, and in an alloy it also counts how the atoms share the space.", "Our own script averages the atoms' charges, and gives any maximum of the density on a bond between two like atoms of a non-metal or metalloid to those atoms.", "The values leave out spin–orbit coupling."], "values": {"mean_charges_e": {"Bi": 2.01, "Cd": 1.37, "B": 2.4, "O": -1.47}, "charges_of_unlike_sites_e": {"O1": -1.52, "O2": -1.25, "O3": -1.47, "O4": -1.51, "O5": -1.5, "O6": -1.49}, "mean_basin_volumes_Å3": {"Bi": 17.6, "Cd": 14.4, "B": 1.6, "O": 14.0}}, "structure": {"cell": {"a": 8.003, "b": 15.795, "c": 3.533, "beta": 99.86}, "sites": [["Bi", "2a", 0.0052, 0, -0.0053], ["Cd", "4b", 0.1482, 0.3854, 0.3417], ["Cd", "4b", 0.272, 0.1814, 0.6478], ["B", "2a", 0.3859, 0, 0.719], ["B", "4b", 0.4583, 0.3012, 0.0948], ["O", "2a", 0.213, 0, 0.5936], ["O", "2a", 0.8183, 0, 0.4242], ["O", "4b", 0.098, 0.1464, 0.0827], ["O", "4b", 0.3008, 0.3229, 0.898], ["O", "4b", 0.4785, 0.2298, 0.3165], ["O", "4b", 0.4696, 0.0763, 0.7789]], "relaxed_in": "r²SCAN", "starting_structure": "a measured one from the Crystallography Open Database"}, "ground_state": {"method": "r²SCAN", "program": "our DFT code", "energy_above_hull_meV_per_atom": 3, "magnetic_order": "none"}, "notes_on_the_results": {"notes": ["The remaining notes are on the crystal's structure and ground state.", "Without spin–orbit coupling, a wide gap in r²SCAN of an oxide of Bi is typically within about 10% of the measured edge of absorption."]}, "run_times": {"this_property": ["Our DFT code, r²SCAN single point with Bader charges (18 atoms, 192 k-points): 22 s on 16 vCPUs (AMD EPYC)."]}}